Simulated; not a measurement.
{"formula": "Ba2GeO4", "space_group": "Pna2_1", "property": "refractive index and optical absorption", "method": {"name": "r²SCAN by independent particles, moved to HSE06's gap, without excitons, local fields, phonons or spin–orbit coupling", "program": "dft", "known_error": "In our tests on 54 crystals with direct gaps over 1.2 eV, it missed the refractive index measured below the gap by 3% on average, while Abbe numbers were about a quarter too high, and absorption near the edge was often only half the measured."}, "notes": ["The remaining notes are on the crystal's structure and ground state.", "The gap in r²SCAN is typically 20 to 30% too narrow, by our tests."], "values": {"refractive_index_at_long_wavelengths": 1.83, "electronic_permittivity": 3.34, "refractive_index_at_589_nm": 1.85, "refractive_index_at_589_nm_by_polarisation": {"along a": 1.88, "along b": 1.84, "along c": 1.84}, "birefringence_at_long_wavelengths": 0.034, "birefringence_at_589_nm": 0.036, "abbe_number": 46, "onset_of_direct_absorption_at_1_per_μm_eV": 5.98, "onset_above_band_gap_eV": 0.14, "onset_of_direct_absorption_at_10_per_μm_eV": 6.72, "direct_absorption_at_589_nm_per_μm": 0, "efficiency_of_an_ideal_solar_cell_0.5_μm_thick_by_direct_absorption_percent": 0.0}, "measured": ["Measured on Ba2GeO4 (orthorhombic, Pnma): refractive index 1.87 (at 589 nm, greatest principal value).", "Measured on Ba2GeO4 (orthorhombic, Pnma): refractive index 1.83 (at 589 nm, least principal value)."], "structure": {"cell": {"a": 15.185, "b": 6.017, "c": 10.447}, "sites": [["Ba", "4a", 0.046, 0.2349, 0], ["Ba", "4a", 0.1251, 0.7341, 0.226], ["Ba", "4a", 0.1252, 0.2274, 0.6211], ["Ba", "4a", 0.2044, 0.7304, 0.8414], ["Ge", "4a", 0.0149, 0.2604, 0.343], ["Ge", "4a", 0.2351, 0.7396, 0.5062], ["O", "4a", 0.0149, 0.9773, 0.7562], ["O", "4a", 0.0319, 0.4995, 0.7736], ["O", "4a", 0.0356, 0.7666, 0.9957], ["O", "4a", 0.1215, 0.7827, 0.4935], ["O", "4a", 0.129, 0.2927, 0.354], ["O", "4a", 0.2134, 0.1891, 0.8563], ["O", "4a", 0.2169, 0.4891, 0.0619], ["O", "4a", 0.2375, 0.0217, 0.1106]], "relaxed_in": "r²SCAN", "starting_structure": "a calculated one from the Materials Project"}, "ground_state": {"method": "r²SCAN", "program": "dft", "energy_above_hull_meV_per_atom": 0, "magnetic_order": "none"}, "notes_on_the_results": {"notes": ["Every transition is moved up by 0.95 eV, which makes the least direct gap 5.83 eV, as in HSE06. That is also its band gap.", "The transition across r²SCAN's least direct gap, at Γ, is forbidden or nearly so: its Kane energy 2|p|²/m is under 0.01 eV. The first transition at that point whose mean Kane energy is 1 eV or more lies 0.09 eV higher.", "Some polarisation reaches 1 per μm at 5.90 eV, and at 6.10 eV all of them do, a spread of 0.20 eV. By axis, it is first reached at 6.10 eV along a, 5.90 eV along b and 5.99 eV along c.", "Up to 13 eV, the mean ε₂, smoothed by 0.1 eV, has peaks of 5.2 at 8.1 eV and 3.3 at 11.2 eV.", "The onsets share the error of HSE06's gap. In our tests on crystals other than halides to which it gave 4 to 6 eV, HSE06 missed 14 measured band gaps by 0.4 eV on average, nearly always too narrow, and 28 edges of absorption by as much, either way."]}, "run_times": {"this_property": ["HSE06 single point with band energies (56 atoms, 6 k-points, bands at 6 k-points): 1.8 min on 32 vCPUs (AMD EPYC).", "r²SCAN single point with independent-particle optics (56 atoms, 24 k-points, 12-point k-mesh for the optics, 503 bands, k·p interpolation between the k-points): 2.5 min on 16 vCPUs (AMD EPYC).", "r²SCAN single point with independent-particle optics (56 atoms, 24 k-points, 1 k-point for the optics, 195 empty bands): 99 s on 16 vCPUs (AMD EPYC).", "Together these used 2.1 vCPU-hours."]}}